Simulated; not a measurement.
{"series": "A molecule breaks one of a surface atom's bonds (the etchant: H₂O; the surface: amorphous Si₂N₂O with 1.7 NH₂, 3.4 OH and 3.4 NH per nm²; the site: 2; the bond: to *O (a back bond); the atom's end groups: (OH)₃; the atom's bonds to the solid: 1; the earlier steps: 2 × H₂O)", "what_changes": "the proton's relay", "about": "These values are gathered from the members' own records, and the series may have further members that aren't given here. A pair of members is compared in the methods that have both. The methods disagree on it if two put it in opposite orders, each by more than any stated margin, and it's otherwise too close to tell if one is within that margin. Signs are counted likewise. A percentage is null where the mean size is within the margin. Agreement between methods doesn't show that they're right.", "quantities": [{"quantity": "the barrier from the lowest earlier minimum on the surface to the saddle, in eV", "methods_and_checks": ["Plane-wave PAW DFT on slabs in VASP 6.6.1, with no zero-point terms. A learned potential proposed the structures, r²SCAN+rVV10 converged them, and any other method is a single point on those. Where 17 saddles from the same search were set against experiments, mostly for small molecules on silicon and metals, r²SCAN+rVV10's energy from the gas was off by 0.38 eV on average (70% of their mean size), and too low in 16. Against seven measured activation energies of eliminations from silanes, halodisilanes and germanes in the gas, r²SCAN+rVV10 with zero-point terms was off by 0.18 eV on average (8%), and missed our mark on the changes between like reactions (0.28 eV off, or about 100% of their mean size). On those molecules ωB97M-V (7%) and CCSD(T) (5%) met our marks. The highest step of one atom's removal didn't predict the measured activation energies of eight whole etches of Si and SiO₂, and missed our mark. Three of those, all by halogens or their atoms, had a stage for which no path to a stable product was found, and the other five were off by 0.8 eV on average (about 80%). These checks, and any counts of repeated searches, are from calculations in our DFT code, another code. The quickest 26 of 28 steps that were searched afresh in both codes had the same sort of outcome, though in one a search found only a part of the path. Their r²SCAN+rVV10 barriers and other energies differed by a mean 0.018 eV (under 2%), and by at most 0.05 eV but for two reaction energies (0.13 and 0.28 eV), whose searches probably found different products. The other 2 weren't compared. RPBE has no dispersion term, so can put a state that dispersion binds, as it does a large adsorbed molecule, far too high. The methods' agreement is therefore also counted without it."], "members": [{"member": "H₂O", "note": "Its own record lists a doubt.", "r²SCAN+rVV10": 0.96, "HSE06-D3(BJ)": 1.07, "rev-vdW-DF2": 0.96, "RPBE": 1.31}, {"member": "a group of the surface", "note": "Its own record lists a doubt.", "r²SCAN+rVV10": 1.46, "HSE06-D3(BJ)": 1.47, "rev-vdW-DF2": 1.33, "RPBE": 1.17}, {"member": "none", "note": "Its own record lists a doubt.", "r²SCAN+rVV10": 1.5, "HSE06-D3(BJ)": 1.57, "rev-vdW-DF2": 1.46, "RPBE": 1.67}], "agreement": {"margin": 0.03, "all methods but RPBE": {"on_each_member's_sign": {"agree": 3, "disagree": 0}, "on_each_pair's_order": {"agree": 3, "disagree": 0}}, "all methods": {"on_each_member's_sign": {"agree": 3, "disagree": 0}, "on_each_pair's_order": {"agree": 2, "disagree": 1}}, "HSE06-D3(BJ) against r²SCAN+rVV10": {"on_each_member's_sign": {"agree": 3, "disagree": 0}, "on_each_pair's_order": {"agree": 3, "disagree": 0}, "mean_difference": 0.0633, "mean_absolute_difference_as_percent_of_the_mean_size": 4.8, "mean_absolute_difference_in_changes_between_members_as_percent_of_their_mean_size": 18.5}, "rev-vdW-DF2 against r²SCAN+rVV10": {"on_each_member's_sign": {"agree": 3, "disagree": 0}, "on_each_pair's_order": {"agree": 3, "disagree": 0}, "mean_difference": -0.0567, "mean_absolute_difference_as_percent_of_the_mean_size": 4.3, "mean_absolute_difference_in_changes_between_members_as_percent_of_their_mean_size": 24.1}, "RPBE against r²SCAN+rVV10": {"on_each_member's_sign": {"agree": 3, "disagree": 0}, "on_each_pair's_order": {"agree": 2, "disagree": 1}, "mean_difference": 0.0767, "mean_absolute_difference_as_percent_of_the_mean_size": 20.7, "mean_absolute_difference_in_changes_between_members_as_percent_of_their_mean_size": 118.5}}}, {"quantity": "the largest rise on the whole way from the reactants to the products, any desorption included, in eV", "methods_and_checks": ["Plane-wave PAW DFT on slabs in VASP 6.6.1, with no zero-point terms. A learned potential proposed the structures, r²SCAN+rVV10 converged them, and any other method is a single point on those. Where 17 saddles from the same search were set against experiments, mostly for small molecules on silicon and metals, r²SCAN+rVV10's energy from the gas was off by 0.38 eV on average (70% of their mean size), and too low in 16. Against seven measured activation energies of eliminations from silanes, halodisilanes and germanes in the gas, r²SCAN+rVV10 with zero-point terms was off by 0.18 eV on average (8%), and missed our mark on the changes between like reactions (0.28 eV off, or about 100% of their mean size). On those molecules ωB97M-V (7%) and CCSD(T) (5%) met our marks. The highest step of one atom's removal didn't predict the measured activation energies of eight whole etches of Si and SiO₂, and missed our mark. Three of those, all by halogens or their atoms, had a stage for which no path to a stable product was found, and the other five were off by 0.8 eV on average (about 80%). These checks, and any counts of repeated searches, are from calculations in our DFT code, another code. The quickest 26 of 28 steps that were searched afresh in both codes had the same sort of outcome, though in one a search found only a part of the path. Their r²SCAN+rVV10 barriers and other energies differed by a mean 0.018 eV (under 2%), and by at most 0.05 eV but for two reaction energies (0.13 and 0.28 eV), whose searches probably found different products. The other 2 weren't compared. RPBE has no dispersion term, so can put a state that dispersion binds, as it does a large adsorbed molecule, far too high. The methods' agreement is therefore also counted without it."], "members": [{"member": "H₂O", "note": "Its own record lists a doubt. It includes the relay's own desorption.", "r²SCAN+rVV10": 2.11, "HSE06-D3(BJ)": 2.06, "rev-vdW-DF2": 1.97, "RPBE": 1.31}, {"member": "a group of the surface", "note": "Its own record lists a doubt.", "r²SCAN+rVV10": 1.56, "HSE06-D3(BJ)": 1.54, "rev-vdW-DF2": 1.43, "RPBE": 1.17}, {"member": "none", "note": "Its own record lists a doubt.", "r²SCAN+rVV10": 1.5, "HSE06-D3(BJ)": 1.57, "rev-vdW-DF2": 1.46, "RPBE": 1.67}], "agreement": {"margin": 0.03, "all methods but RPBE": {"on_each_member's_sign": {"agree": 3, "disagree": 0}, "on_each_pair's_order": {"agree": 2, "disagree": 0, "too_close_to_tell": 1}}, "all methods": {"on_each_member's_sign": {"agree": 3, "disagree": 0}, "on_each_pair's_order": {"agree": 1, "disagree": 2}}, "HSE06-D3(BJ) against r²SCAN+rVV10": {"on_each_member's_sign": {"agree": 3, "disagree": 0}, "on_each_pair's_order": {"agree": 2, "disagree": 0, "too_close_to_tell": 1}, "mean_difference": 0.0, "mean_absolute_difference_as_percent_of_the_mean_size": 2.7, "mean_absolute_difference_in_changes_between_members_as_percent_of_their_mean_size": 19.7}, "rev-vdW-DF2 against r²SCAN+rVV10": {"on_each_member's_sign": {"agree": 3, "disagree": 0}, "on_each_pair's_order": {"agree": 2, "disagree": 0, "too_close_to_tell": 1}, "mean_difference": -0.103, "mean_absolute_difference_as_percent_of_the_mean_size": 6.0, "mean_absolute_difference_in_changes_between_members_as_percent_of_their_mean_size": 16.4}, "RPBE against r²SCAN+rVV10": {"on_each_member's_sign": {"agree": 3, "disagree": 0}, "on_each_pair's_order": {"agree": 1, "disagree": 2}, "mean_difference": -0.34, "mean_absolute_difference_as_percent_of_the_mean_size": 26.3, "mean_absolute_difference_in_changes_between_members_as_percent_of_their_mean_size": 159.0}}}, {"quantity": "the saddle's energy from the gas, in eV", "methods_and_checks": ["Plane-wave PAW DFT on slabs in VASP 6.6.1, with no zero-point terms. A learned potential proposed the structures, r²SCAN+rVV10 converged them, and any other method is a single point on those. Where 17 saddles from the same search were set against experiments, mostly for small molecules on silicon and metals, r²SCAN+rVV10's energy from the gas was off by 0.38 eV on average (70% of their mean size), and too low in 16. Against seven measured activation energies of eliminations from silanes, halodisilanes and germanes in the gas, r²SCAN+rVV10 with zero-point terms was off by 0.18 eV on average (8%), and missed our mark on the changes between like reactions (0.28 eV off, or about 100% of their mean size). On those molecules ωB97M-V (7%) and CCSD(T) (5%) met our marks. The highest step of one atom's removal didn't predict the measured activation energies of eight whole etches of Si and SiO₂, and missed our mark. Three of those, all by halogens or their atoms, had a stage for which no path to a stable product was found, and the other five were off by 0.8 eV on average (about 80%). These checks, and any counts of repeated searches, are from calculations in our DFT code, another code. The quickest 26 of 28 steps that were searched afresh in both codes had the same sort of outcome, though in one a search found only a part of the path. Their r²SCAN+rVV10 barriers and other energies differed by a mean 0.018 eV (under 2%), and by at most 0.05 eV but for two reaction energies (0.13 and 0.28 eV), whose searches probably found different products. The other 2 weren't compared. RPBE has no dispersion term, so can put a state that dispersion binds, as it does a large adsorbed molecule, far too high. The methods' agreement is therefore also counted without it."], "members": [{"member": "H₂O", "note": "Its own record lists a doubt.", "r²SCAN+rVV10": -0.27, "HSE06-D3(BJ)": -0.07, "rev-vdW-DF2": -0.18, "RPBE": 0.87}, {"member": "a group of the surface", "note": "Its own record lists a doubt.", "r²SCAN+rVV10": 0.89, "HSE06-D3(BJ)": 0.98, "rev-vdW-DF2": 0.86, "RPBE": 1.16}, {"member": "none", "note": "Its own record lists a doubt.", "r²SCAN+rVV10": 0.89, "HSE06-D3(BJ)": 1.03, "rev-vdW-DF2": 0.93, "RPBE": 1.52}], "agreement": {"margin": 0.03, "all methods but RPBE": {"on_each_member's_sign": {"agree": 3, "disagree": 0}, "on_each_pair's_order": {"agree": 2, "disagree": 0, "too_close_to_tell": 1}}, "all methods": {"on_each_member's_sign": {"agree": 2, "disagree": 1}, "on_each_pair's_order": {"agree": 2, "disagree": 0, "too_close_to_tell": 1}}, "HSE06-D3(BJ) against r²SCAN+rVV10": {"on_each_member's_sign": {"agree": 3, "disagree": 0}, "on_each_pair's_order": {"agree": 2, "disagree": 0, "too_close_to_tell": 1}, "mean_difference": 0.143, "mean_absolute_difference_as_percent_of_the_mean_size": 21.0, "mean_absolute_difference_in_changes_between_members_as_percent_of_their_mean_size": 9.5}, "rev-vdW-DF2 against r²SCAN+rVV10": {"on_each_member's_sign": {"agree": 3, "disagree": 0}, "on_each_pair's_order": {"agree": 2, "disagree": 0, "too_close_to_tell": 1}, "mean_difference": 0.0333, "mean_absolute_difference_as_percent_of_the_mean_size": 7.8, "mean_absolute_difference_in_changes_between_members_as_percent_of_their_mean_size": 10.3}, "RPBE against r²SCAN+rVV10": {"on_each_member's_sign": {"agree": 2, "disagree": 1}, "on_each_pair's_order": {"agree": 2, "disagree": 0, "too_close_to_tell": 1}, "mean_difference": 0.68, "mean_absolute_difference_as_percent_of_the_mean_size": 99.5, "mean_absolute_difference_in_changes_between_members_as_percent_of_their_mean_size": 75.0}}}, {"quantity": "the adsorption energy, in eV", "methods_and_checks": ["Plane-wave PAW DFT on slabs in VASP 6.6.1, with no zero-point terms. A learned potential proposed the structures, r²SCAN+rVV10 converged them, and any other method is a single point on those. Where 17 saddles from the same search were set against experiments, mostly for small molecules on silicon and metals, r²SCAN+rVV10's energy from the gas was off by 0.38 eV on average (70% of their mean size), and too low in 16. Against seven measured activation energies of eliminations from silanes, halodisilanes and germanes in the gas, r²SCAN+rVV10 with zero-point terms was off by 0.18 eV on average (8%), and missed our mark on the changes between like reactions (0.28 eV off, or about 100% of their mean size). On those molecules ωB97M-V (7%) and CCSD(T) (5%) met our marks. The highest step of one atom's removal didn't predict the measured activation energies of eight whole etches of Si and SiO₂, and missed our mark. Three of those, all by halogens or their atoms, had a stage for which no path to a stable product was found, and the other five were off by 0.8 eV on average (about 80%). These checks, and any counts of repeated searches, are from calculations in our DFT code, another code. The quickest 26 of 28 steps that were searched afresh in both codes had the same sort of outcome, though in one a search found only a part of the path. Their r²SCAN+rVV10 barriers and other energies differed by a mean 0.018 eV (under 2%), and by at most 0.05 eV but for two reaction energies (0.13 and 0.28 eV), whose searches probably found different products. The other 2 weren't compared. RPBE has no dispersion term, so can put a state that dispersion binds, as it does a large adsorbed molecule, far too high. The methods' agreement is therefore also counted without it."], "members": [{"member": "H₂O", "note": "Its own record lists a doubt.", "r²SCAN+rVV10": -1.24, "HSE06-D3(BJ)": -1.14, "rev-vdW-DF2": -1.15, "RPBE": -0.44}, {"member": "a group of the surface", "note": "Its own record lists a doubt.", "r²SCAN+rVV10": -0.56, "HSE06-D3(BJ)": -0.48, "rev-vdW-DF2": -0.47, "RPBE": -0.01}, {"member": "none", "note": "Its own record lists a doubt.", "r²SCAN+rVV10": -0.61, "HSE06-D3(BJ)": -0.54, "rev-vdW-DF2": -0.54, "RPBE": -0.15}], "agreement": {"margin": 0.03, "all methods but RPBE": {"on_each_member's_sign": {"agree": 3, "disagree": 0}, "on_each_pair's_order": {"agree": 3, "disagree": 0}}, "all methods": {"on_each_member's_sign": {"agree": 2, "disagree": 0, "too_close_to_tell": 1}, "on_each_pair's_order": {"agree": 3, "disagree": 0}}, "HSE06-D3(BJ) against r²SCAN+rVV10": {"on_each_member's_sign": {"agree": 3, "disagree": 0}, "on_each_pair's_order": {"agree": 3, "disagree": 0}, "mean_difference": 0.0833, "mean_absolute_difference_as_percent_of_the_mean_size": 10.4, "mean_absolute_difference_in_changes_between_members_as_percent_of_their_mean_size": 4.4}, "rev-vdW-DF2 against r²SCAN+rVV10": {"on_each_member's_sign": {"agree": 3, "disagree": 0}, "on_each_pair's_order": {"agree": 3, "disagree": 0}, "mean_difference": 0.0833, "mean_absolute_difference_as_percent_of_the_mean_size": 10.4, "mean_absolute_difference_in_changes_between_members_as_percent_of_their_mean_size": 2.9}, "RPBE against r²SCAN+rVV10": {"on_each_member's_sign": {"agree": 2, "disagree": 0, "too_close_to_tell": 1}, "on_each_pair's_order": {"agree": 3, "disagree": 0}, "mean_difference": 0.603, "mean_absolute_difference_as_percent_of_the_mean_size": 75.1, "mean_absolute_difference_in_changes_between_members_as_percent_of_their_mean_size": 50.0}}}, {"quantity": "the reaction energy, in eV", "methods_and_checks": ["Plane-wave PAW DFT on slabs in VASP 6.6.1, with no zero-point terms. A learned potential proposed the structures, r²SCAN+rVV10 converged them, and any other method is a single point on those. Where 17 saddles from the same search were set against experiments, mostly for small molecules on silicon and metals, r²SCAN+rVV10's energy from the gas was off by 0.38 eV on average (70% of their mean size), and too low in 16. Against seven measured activation energies of eliminations from silanes, halodisilanes and germanes in the gas, r²SCAN+rVV10 with zero-point terms was off by 0.18 eV on average (8%), and missed our mark on the changes between like reactions (0.28 eV off, or about 100% of their mean size). On those molecules ωB97M-V (7%) and CCSD(T) (5%) met our marks. The highest step of one atom's removal didn't predict the measured activation energies of eight whole etches of Si and SiO₂, and missed our mark. Three of those, all by halogens or their atoms, had a stage for which no path to a stable product was found, and the other five were off by 0.8 eV on average (about 80%). These checks, and any counts of repeated searches, are from calculations in our DFT code, another code. The quickest 26 of 28 steps that were searched afresh in both codes had the same sort of outcome, though in one a search found only a part of the path. Their r²SCAN+rVV10 barriers and other energies differed by a mean 0.018 eV (under 2%), and by at most 0.05 eV but for two reaction energies (0.13 and 0.28 eV), whose searches probably found different products. The other 2 weren't compared. RPBE has no dispersion term, so can put a state that dispersion binds, as it does a large adsorbed molecule, far too high. The methods' agreement is therefore also counted without it. A relay comes back unchanged, so it can't change this energy. Any differences here only show which forms of the surface and the product each case's search found."], "members": [{"member": "H₂O", "note": "Its own record lists a doubt.", "r²SCAN+rVV10": 0.87, "HSE06-D3(BJ)": 0.92, "rev-vdW-DF2": 0.83, "RPBE": 0.26}, {"member": "a group of the surface", "note": "Its own record lists a doubt. It's to the lowest product found. The path's own is +1.00 eV in r²SCAN+rVV10.", "r²SCAN+rVV10": 0.88, "HSE06-D3(BJ)": 0.92, "rev-vdW-DF2": 0.83, "RPBE": 0.26}, {"member": "none", "note": "Its own record lists a doubt.", "r²SCAN+rVV10": 0.89, "HSE06-D3(BJ)": 0.95, "rev-vdW-DF2": 0.84, "RPBE": 0.27}], "agreement": {"margin": 0.03, "all methods but RPBE": {"on_each_member's_sign": {"agree": 3, "disagree": 0}, "on_each_pair's_order": {"agree": 0, "disagree": 0, "too_close_to_tell": 3}}, "all methods": {"on_each_member's_sign": {"agree": 3, "disagree": 0}, "on_each_pair's_order": {"agree": 0, "disagree": 0, "too_close_to_tell": 3}}, "HSE06-D3(BJ) against r²SCAN+rVV10": {"on_each_member's_sign": {"agree": 3, "disagree": 0}, "on_each_pair's_order": {"agree": 0, "disagree": 0, "too_close_to_tell": 3}, "mean_difference": 0.05, "mean_absolute_difference_as_percent_of_the_mean_size": 5.7, "mean_absolute_difference_in_changes_between_members_as_percent_of_their_mean_size": null}, "rev-vdW-DF2 against r²SCAN+rVV10": {"on_each_member's_sign": {"agree": 3, "disagree": 0}, "on_each_pair's_order": {"agree": 0, "disagree": 0, "too_close_to_tell": 3}, "mean_difference": -0.0467, "mean_absolute_difference_as_percent_of_the_mean_size": 5.3, "mean_absolute_difference_in_changes_between_members_as_percent_of_their_mean_size": null}, "RPBE against r²SCAN+rVV10": {"on_each_member's_sign": {"agree": 3, "disagree": 0}, "on_each_pair's_order": {"agree": 0, "disagree": 0, "too_close_to_tell": 3}, "mean_difference": -0.617, "mean_absolute_difference_as_percent_of_the_mean_size": 70.1, "mean_absolute_difference_in_changes_between_members_as_percent_of_their_mean_size": null}}}]}